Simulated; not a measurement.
{"formula": "In2TeS2", "space_group": "I4_1md", "property": "core-level shift in X-ray photoemission", "of": {"line": "Te 3d", "reference": "NiTe₂, in space group 164"}, "method": {"name": "r²SCAN without spin–orbit coupling, with a core electron taken out of one atom in a supercell of 40 atoms, and the valence electrons relaxed (ΔSCF). Our own script subtracts the reference crystal's result", "program": "VASP 6.6.1, with our DFT code and pydefect 0.10.1 for a charged supercell's images", "known_error": "In our tests on 31 lines of mostly covalent crystals with a gap and no oxygen or halogen, it missed the measured shifts by 0.3 eV on average, usually too high, and by about 0.9 in diamond, AlN and ZnS, while in ionic oxides most shifts were about 1 eV too high."}, "notes": ["The hole leaves the supercell charged. The screening part includes a correction of +0.34 eV for its periodic images, with the electrons' permittivity of 5.3 to 5.6 that our DFT code gives in r²SCAN.", "Counted from the valence band's top, as the known error's measurements of such crystals are too, a shift tells as much of that top as of the atom's charge. Counted from the Fermi level, as most spectra are, the line would lie higher by up to that top's real distance from the conduction band. The top is r²SCAN's, whose error differs between kinds of state, so a small shift between two crystals with unlike tops may be the functional's.", "If the valence band's top is mainly of the p states of Te, spin–orbit coupling would raise it, and the shift with it, by tenths of an eV.", "A positive shift is a higher binding energy than the reference's. The initial-state part is from the level's depth in the ground state, and the screening part is positive where the hole is screened less well than in the reference. Satellites, vibrations and surfaces are left out.", "The level's depth is from the crystal's own cell, and the screening part from two runs of the supercell with the same settings, with the hole and without. There the hole's atom is a species of its own, and the others may have softer PAW files.", "The reference was calculated at its measured structure.", "The remaining notes are on the crystal's structure and ground state.", "The gap in r²SCAN+rVV10 is typically 20 to 30% too narrow, by our tests."], "structure": {"cell": {"a": 7.53, "c": 10.926}, "sites": [["In", "8b", 0, 0.2286, 0], ["Te", "4a", 0, 0, 0.5843], ["S", "8b", 0, 0.2555, 0.2255]], "relaxed_in": "r²SCAN+rVV10", "starting_structure": "a calculated one, made by putting other elements into a structure from the Materials Project or the Crystallography Open Database and relaxing it with the learned potential PET-OMat"}, "values": {"binding_energy_from_the_valence_band_top_eV": 571.83, "binding_energy_shift_eV": -0.79, "initial_state_part_eV": -1.92, "screening_part_eV": 1.13, "counted_from": "the valence band's top", "reference_counted_from": "the Fermi level"}, "ground_state": {"method": "r²SCAN+rVV10", "program": "our DFT code", "energy_above_hull_meV_per_atom": 35, "magnetic_order": "none"}, "run_times": {"this_property": ["Our DFT code, r²SCAN DFPT permittivity and Born charges with their ground state (10 atoms, 75 k-points, further k-points of its own for the field's response): 29 s on 16 vCPUs (AMD EPYC).", "pydefect, image-charge correction: 3 s on 4 vCPUs (AMD EPYC).", "Its runs, timed or not, include those on its reference."]}}